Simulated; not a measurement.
{"formula": "YNiCu11", "space_group": "C2/m", "property": "relaxed structure and formation energy", "method": {"name": "r²SCAN", "program": "dft", "known_error": "On alloys and other crystals with few anions or none in our tests, it missed measured formation enthalpies by 0.05 eV per atom and volumes by 1.5% on average. Its competing phases and elements may have used any of our builds. Put on one zero, their energies agreed within 0.13 meV per atom in nine of ten, but about one magnetic run in fifty ended in another state."}, "notes": ["A learned potential took the relaxation's first steps, and DFT finished it. No distortion of lower symmetry was looked for, except any that an order of spins or orbitals brings, so the crystal may be unstable against one.", "The hull is built from a list of measured and predicted phases of these elements, in the same method. Most of those were relaxed by a learned potential and then loosely by DFT, which in a few left the potential's cell as it was.", "In our tests the cohesive energies of 22 transition metals missed by 0.4 eV per atom on average, and a compound carries its elements' errors in proportion.", "The states at the Fermi level are averaged over about 0.1 eV.", "A label such as Cu1 counts that element's sites, in the structure's order.", "The formation energy is relative to hcp Y (ferromagnetic in r²SCAN, unlike the real metal; the moments lower that metal by about 40 meV per Y atom), ferromagnetic fcc Ni and fcc Cu.", "Our list of phases has no other structure of this formula, so none was compared."], "structure": {"cell": {"a": 4.776, "b": 11.832, "c": 6.327, "beta": 111.51}, "sites": [["Y", "2a", 0, 0, 0], ["Ni", "2c", 0, 0, 0.5], ["Cu", "2d", 0, 0.5, 0.5], ["Cu", "4e", 0.25, 0.25, 0], ["Cu", "8j", 0.1127, 0.3883, 0.2247], ["Cu", "8j", 0.1711, 0.1764, 0.3569]], "relaxed_in": "r²SCAN", "before_relaxation": {"source": "a calculated one from the Alexandria database", "space_group": "C2/m", "cell": {"a": 4.819, "b": 12.029, "c": 6.382, "beta": 111.08}, "sites": [["Y", "2a", 0, 0, 0], ["Ni", "2c", 0, 0, 0.5], ["Cu", "2d", 0, 0.5, 0.5], ["Cu", "4e", 0.25, 0.25, 0], ["Cu", "8j", 0.1112, 0.389, 0.2231], ["Cu", "8j", 0.1683, 0.176, 0.357]]}}, "values": {"formation_energy_eV_per_atom": -0.081, "energy_above_hull_meV_per_atom": 22, "cohesive_energy_eV_per_atom": 4.05, "band_gap_eV": 0.0, "states_at_fermi_level_per_eV_per_atom": 0.38, "unenhanced_sommerfeld_coefficient_mJ_per_K2_per_mol_of_atoms": 0.9, "density_g_per_cm3": 8.45, "volume_Å3_per_atom": 12.79, "magnetic_order": "none", "dimensions_of_bonding": 3, "is_polar": false, "nearest_neighbours_Å": {"Cu–Cu": 2.39, "Ni–Cu": 2.39, "Y–Cu": 2.96}, "neighbours": {"Y": "18 Cu at 2.96 to 3.19 Å and 2 Ni at 3.16 Å", "Ni": "10 Cu (2 at 2.39, 4 at 2.42 and 4 at 2.53 Å) and 2 Y at 3.16 Å [icosahedron]", "Cu1": "2 Ni at 2.39 Å, 8 Cu (4 at 2.40 and 4 at 2.57 Å) and 2 Y at 3.19 Å [icosahedron]", "Cu2": "10 Cu at 2.39 to 2.57 Å and 2 Y at 3.19 Å [icosahedron]", "Cu3": "9 Cu at 2.40 to 2.65 Å, 1 Ni at 2.42 Å and 2 Y at 3.02 and 3.05 Å [distorted icosahedron]", "Cu4": "12 Cu at 2.43 to 3.00 Å, 1 Ni at 2.53 Å and 1 Y at 2.96 Å"}, "lowest_mixture_of_other_formulas": [{"formula": "Cu", "share_of_atoms": 0.538}, {"formula": "YNiCu4", "space_group": "P-6m2", "share_of_atoms": 0.462, "formation_energy_eV_per_atom": -0.223, "structure_is_by_analogy": true}], "energy_above_that_mixture_meV_per_atom": 22}, "notes_on_the_results": {"notes": ["The relaxed crystal is itself among the listed phases, one from Alexandria.", "No lower state came from starting with parallel or opposed spins."]}, "run_times": {"relaxation_and_ground_state": ["The learned potential PET-OMat, first guess at the structure, which DFT may not use (13 atoms): 12 s on 4 vCPUs (AMD EPYC).", "r²SCAN single point, 5 runs (13 atoms): from 16 s (60 k-points, spin-polarised) to 22 s (270 k-points, light settings) on 4 vCPUs (AMD EPYC), summing to 91 s.", "r²SCAN single point, 8 runs: from 11 s (13 atoms, 240 k-points, spin-polarised, light settings) to 97 s (26 atoms, 120 k-points, spin-polarised, light settings) on 16 vCPUs, summing to 4.7 min.", "r²SCAN relaxation (13 atoms, 240 k-points, 6 steps): 17 s on 16 vCPUs (AMD EPYC).", "r²SCAN single point with band energies (13 atoms, 324 k-points, bands at 414 k-points): 26 s on 16 vCPUs (AMD EPYC).", "Together these used 94 vCPU-minutes."]}}